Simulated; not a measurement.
{"formula": "Cr2Mn3Al", "space_group": "P4/mmm", "property": "relaxed structure and formation energy", "method": {"name": "r²SCAN", "program": "dft", "known_error": "On magnetic metals in our tests, it missed measured formation enthalpies by 0.08 eV per atom and volumes by 2% on average. Its competing phases and elements may have used any of our builds. Put on one zero, their energies agreed within 0.13 meV per atom in nine of ten, but about one magnetic run in fifty ended in another state."}, "notes": ["A learned potential took the relaxation's first steps, and DFT finished it. No distortion of lower symmetry was looked for, except any that an order of spins or orbitals brings, so the crystal may be unstable against one.", "The hull is built from a list of measured and predicted phases of these elements, in the same method. Most of those were relaxed by a learned potential and then loosely by DFT, which in a few left the potential's cell as it was.", "In our tests the cohesive energies of 22 transition metals missed by 0.4 eV per atom on average, and a compound carries its elements' errors in proportion.", "The states at the Fermi level are averaged over about 0.1 eV.", "A label such as Mn1 counts that element's sites, in the structure's order.", "The formation energy is relative to antiferromagnetic bcc Cr, antiferromagnetic δ-Mn (lower in r²SCAN than its usual form) and fcc Al.", "Our list of phases has no other structure of this formula, so none was compared.", "r²SCAN puts the magnetic metals Cr, Fe and Co too low in energy beside many of their compounds, so one that has been made can seem unstable, most of all where that element is among its competing phases. In our tests, the formation energies of CoSb, Co₂P, Zr₂Co, HfCo₂, FeGe, FeSi and Cr₃Si lay about 0.1 to 0.2 eV per atom above measured ones, but those of Pt's alloys with Cr or Fe (CrPt₃, FePt, FePt₃ and Fe₃Pt) lay about as far below.", "r²SCAN can give a metal moments that are too large, or that the real one lacks, and can choose the wrong order.", "r²SCAN's large moments on Cr or Mn made several metals' volumes over 5% too large in our tests."], "caution": "Some of these results are doubtful; see the notes after them.", "values": {"formation_energy_eV_per_atom": -0.08, "energy_above_hull_meV_per_atom": 44, "cohesive_energy_eV_per_atom": 3.46, "band_gap_eV": 0.0, "states_at_fermi_level_per_eV_per_atom": 0.65, "unenhanced_sommerfeld_coefficient_mJ_per_K2_per_mol_of_atoms": 1.54, "density_g_per_cm3": 5.75, "volume_Å3_per_atom": 14.23, "magnetic_order": "ferrimagnetic", "kind_of_order_is_decided_in_this_method": true, "net_moment_μB_per_formula_unit": 4.86, "dimensions_of_bonding": 3, "is_polar": false, "nearest_neighbours_Å": {"Cr–Mn": 2.61, "Mn–Al": 2.67}, "neighbours": {"Cr": "8 Mn (4 at 2.61 and 4 at 2.65 Å), 1 Al at 2.98 Å and 5 Cr (1 at 3.03 and 4 at 3.08 Å)", "Mn1": "8 Cr at 2.65 Å and 6 Mn (2 at 2.95 and 4 at 3.08 Å)", "Mn2": "4 Cr at 2.61 Å, 4 Al at 2.67 Å and 6 Mn (1 at 2.95, 4 at 3.08 and 1 at 3.09 Å)", "Al": "8 Mn at 2.67 Å, 2 Cr at 2.98 Å and 4 Al at 3.08 Å"}, "lowest_mixture_of_other_formulas": [{"formula": "Mn3Al", "space_group": "I4/mmm", "share_of_atoms": 0.667, "formation_energy_eV_per_atom": -0.186, "structure_is_from": "our own calculations"}, {"formula": "Cr", "share_of_atoms": 0.333}], "energy_above_that_mixture_meV_per_atom": 44}, "structure": {"cell": {"a": 3.083, "c": 8.984}, "sites": [["Cr", "2g", 0, 0, 0.1684], ["Mn", "1c", 0.5, 0.5, 0], ["Mn", "2h", 0.5, 0.5, 0.3278], ["Al", "1b", 0, 0, 0.5]], "relaxed_in": "r²SCAN", "before_relaxation": {"source": "a calculated one from the Alexandria database", "space_group": "P4/mmm", "cell": {"a": 2.833, "c": 8.587}, "sites": [["Cr", "2g", 0, 0, 0.1684], ["Mn", "1c", 0.5, 0.5, 0], ["Mn", "2h", 0.5, 0.5, 0.3166], ["Al", "1b", 0, 0, 0.5]]}}, "notes_on_the_results": {"notes": ["In a separate calculation of its elastic constants at 0 K, a strain lowered the structure's energy, so it came out mechanically unstable. These values are for it undistorted.", "The relaxed crystal is itself among the listed phases, one from Alexandria."]}, "run_times": {"relaxation_and_ground_state": ["The learned potential PET-OMat, first guess at the structure, which DFT may not use (6 atoms): 10 s on 4 vCPUs (AMD EPYC).", "r²SCAN single point, 3 runs (6 atoms, spin-polarised): from 52 s (128 k-points) to 2.2 min (512 k-points, light settings) on 4 vCPUs (AMD EPYC), summing to 4.7 min.", "r²SCAN relaxation, 7 runs (spin-polarised): from 9 s (6 atoms, 432 k-points, 4 steps) to 65 s (12 atoms, 280 k-points, 23 steps) on 16 vCPUs (AMD EPYC), summing to 3.3 min.", "r²SCAN single point, 33 runs (spin-polarised): from 11 s (6 atoms, 384 k-points, light settings) to 30 s (12 atoms, 196 k-points, light settings) on 4 vCPUs (AMD EPYC), summing to 10 min.", "r²SCAN single point, 6 runs (12 atoms, spin-polarised): from 8 s (200 k-points, light settings) to 21 s (540 k-points) on 16 vCPUs (AMD EPYC), summing to 74 s.", "r²SCAN single point with band energies (6 atoms, 1,014 k-points, bands at 234 k-points, spin-polarised): 14 s on 16 vCPUs (AMD EPYC).", "Together these used 2.3 vCPU-hours."]}}